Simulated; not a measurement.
{"formula": "Cu3ReCl2F6", "space_group": "C2/m", "property": "magnetic ground state among collinear orders", "method": {"name": "r²SCAN+rVV10", "program": "dft", "known_error": "On oxides and halides that come out as metals without a U in our tests, it told rightly whether a magnet has a net moment or is an antiferromagnet in 25 of 44, and gave moments to 32 of 38 that have no magnetic order. Its competing phases and elements may have used any of our builds. Put on one zero, their energies agreed within 0.13 meV per atom in nine of ten, but about one magnetic run in fifty ended in another state."}, "notes": ["The moments are spins alone, and a site's is that within a sphere whose radius is about 0.4 of its atom's shortest bond. That holds only a third to three quarters of a 4d or 5d ion's spin.", "A label such as Cu1 counts that element's sites, in the structure's order.", "The values with spin–orbit coupling rest on a further run, with no atom moved and the spins started along c. All the others leave it out.", "The polarisation is averaged over about 0.1 eV.", "r²SCAN binds monovalent Cu in halides too weakly against divalent Cu and the metal, by 0.3 to 0.5 eV for each Cu atom in our tests against measurement. So it makes the real CuCl, CuBr and CuI unstable, and halides with less Cu too stable.", "Without a U, r²SCAN+rVV10 can turn an insulating oxide or halide with moments into a metal.", "The magnetic orders were compared without spin–orbit coupling, which is strong on Re, and can change which is lowest.", "r²SCAN+rVV10 can give a metal moments that are too large, or that the real one lacks, and can choose the wrong order."], "caution": "Some of these results are doubtful; see the notes after them.", "values": {"magnetic_order": "ferrimagnetic", "kind_of_order_is_decided_in_this_method": true, "net_moment_μB_per_formula_unit": 2.0, "magnetisation_T": 0.13, "site_moments_μB": {"Cu1": -0.42, "Cu2": -0.12, "Re": 1.32, "F1": 0.08, "F2": 0.04}, "spin_polarisation_at_fermi_level_percent": 100, "whole_band_gap_of_the_insulating_spin_eV": 1.87, "with_spin_orbit": {"sizes_of_spin_moments_μB": {"Cu": {"from": 0.12, "to": 0.41}, "Re": 1.29}, "net_spin_moment_μB_per_formula_unit": 1.94}, "without_it_on_the_same_k_points": {"sizes_of_spin_moments_μB": {"Cu": {"from": 0.12, "to": 0.42}, "Re": 1.32}, "net_spin_moment_μB_per_formula_unit": 2.0}, "list_of_orders": [{"order": "the ground state's order (spins opposed in all of the Cu1–Re pairs at 3.72 Å, all at 6.93 Å and none of the Cu1–Cu1 pairs at 7.22 Å)", "energy_meV_per_magnetic_atom": -50}, {"order": "spins opposed in all of the Cu1–Re pairs at 3.72 Å, none at 6.93 Å and all of the Cu1–Cu1 pairs at 7.22 Å", "energy_meV_per_magnetic_atom": -39}, {"order": "spins opposed in half of the Cu1–Re pairs at 3.72 Å, half at 6.93 Å and none of the Cu1–Cu1 pairs at 7.22 Å", "energy_meV_per_magnetic_atom": -25}, {"order": "parallel spins", "energy_meV_per_magnetic_atom": 0}]}, "structure": {"cell": {"a": 13.493, "b": 5.791, "c": 4.534, "beta": 91.05}, "sites": [["Cu", "2a", 0, 0, 0], ["Cu", "4f", 0.25, 0.25, 0.5], ["Re", "2d", 0, 0.5, 0.5], ["Cl", "4i", 0.1944, 0, 0.1881], ["F", "4i", 0.3801, 0, 0.7227], ["F", "8j", 0.056, 0.2497, 0.7414]], "relaxed_in": "r²SCAN+rVV10", "starting_structure": "a calculated one from the Alexandria database"}, "ground_state": {"method": "r²SCAN+rVV10", "program": "dft", "energy_above_hull_meV_per_atom": 35}, "notes_on_the_results": {"notes": ["By their coarse meshes of k-points, the list's energies can be several meV off.", "Spins are opposed in all of the Cu1–Re pairs at 3.68 Å and in none of the Cu1–Cu1 pairs at 4.53 Å.", "This is the lowest state found from 23 collinear starts. The list's distances and energies, per magnetic atom, are from rougher runs with fewer k-points, on the structure relaxed from parallel spins. With the two compared states relaxed and with the full k-points, this state lies 60 meV per magnetic atom below parallel spins. The list leaves out further states, from −33 up. The atoms that count as magnetic here are 1/3 of the Cu and all of the Re.", "The ground state's Fermi level lies about 0.3 eV below a gap of about 1.4 eV, with 1 hole between them for every 12 atoms. It is a half-metal, with its gap in the minority spin."]}}